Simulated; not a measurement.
{"formula": "BaFe2P4", "space_group": "I4/mmm", "property": "relaxed structure and formation energy", "method": {"name": "r²SCAN", "program": "dft", "known_error": "On magnetic metals in our tests, it missed measured formation enthalpies by 0.08 eV per atom and volumes by 2% on average. Its competing phases and elements may have used any of our builds. Put on one zero, their energies agreed within 0.13 meV per atom in nine of ten, but about one magnetic run in fifty ended in another state."}, "notes": ["A learned potential took the relaxation's first steps, and DFT finished it. No distortion of lower symmetry was looked for, except any that an order of spins or orbitals brings, so the crystal may be unstable against one.", "The hull is built from a list of measured and predicted phases of these elements, in the same method. Most of those were relaxed by a learned potential and then loosely by DFT, which in a few left the potential's cell as it was.", "In our tests the cohesive energies of 22 transition metals missed by 0.4 eV per atom on average, and a compound carries its elements' errors in proportion.", "The states at the Fermi level are averaged over about 0.1 eV.", "The formation energy is relative to bcc Ba, ferromagnetic bcc Fe and black P (measured enthalpies usually start from red P or else from white P, which lies higher).", "Our list of phases has no other structure of this formula, so none was compared.", "r²SCAN puts the magnetic metals Cr, Fe and Co too low in energy beside many of their compounds, so one that has been made can seem unstable, most of all where that element is among its competing phases. In our tests, the formation energies of CoSb, Co₂P, Zr₂Co, HfCo₂, FeGe, FeSi and Cr₃Si lay about 0.1 to 0.2 eV per atom above measured ones, but those of Pt's alloys with Cr or Fe (CrPt₃, FePt, FePt₃ and Fe₃Pt) lay about as far below.", "r²SCAN can give a metal moments that are too large, or that the real one lacks, and can choose the wrong order."], "caution": "Some of these results are doubtful; see the notes after them.", "structure": {"cell": {"a": 6.692, "c": 5.564}, "sites": [["Ba", "2a", 0, 0, 0], ["Fe", "4d", 0, 0.5, 0.25], ["P", "8j", 0.2515, 0.5, 0]], "relaxed_in": "r²SCAN", "before_relaxation": {"source": "a calculated one from the Alexandria database", "space_group": "I4/mmm", "cell": {"a": 6.689, "c": 5.514}, "sites": [["Ba", "2a", 0, 0, 0], ["Fe", "4d", 0, 0.5, 0.25], ["P", "8j", 0.2508, 0.5, 0]]}}, "values": {"formation_energy_eV_per_atom": -0.573, "energy_above_hull_meV_per_atom": 118, "cohesive_energy_eV_per_atom": 4.13, "band_gap_eV": 0.0, "states_at_fermi_level_per_eV_per_atom": 0.66, "unenhanced_sommerfeld_coefficient_mJ_per_K2_per_mol_of_atoms": 1.55, "density_g_per_cm3": 4.97, "volume_Å3_per_atom": 17.8, "magnetic_order": "antiferromagnetic", "kind_of_order_is_decided_in_this_method": false, "net_moment_μB_per_formula_unit": 0.0, "dimensions_of_bonding": 3, "is_polar": false, "nearest_neighbours_Å": {"Fe–P": 2.18, "Ba–P": 3.24}, "neighbours": {"Ba": "16 P (8 at 3.24 and 8 at 3.75 Å) and 8 Fe at 3.62 Å", "Fe": "4 P at 2.18 Å and 2 Fe at 2.78 Å [FeP₄ tetrahedron, angles 101 to 114°]", "P": "2 Fe at 2.18 Å, 2 P at 2.35 Å and 4 Ba (2 at 3.24 and 2 at 3.75 Å)"}, "lowest_mixture_of_other_formulas": [{"formula": "FeP2", "space_group": "Pnnm", "share_of_atoms": 0.429, "formation_energy_eV_per_atom": -0.433, "structure_is_from": "the Materials Project"}, {"formula": "BaFe2P2", "space_group": "I4/mmm", "share_of_atoms": 0.357, "formation_energy_eV_per_atom": -0.812, "structure_is_from": "the Materials Project"}, {"formula": "BaP2", "space_group": "P2_1/c", "share_of_atoms": 0.214, "formation_energy_eV_per_atom": -1.002, "structure_is_from": "the Materials Project"}], "energy_above_that_mixture_meV_per_atom": 118}, "notes_on_the_results": {"notes": ["Through its 16 P, Ba shares faces with 10 Ba and 8 Fe, edges with 4 Ba, and corners with 8 Fe. Through its 4 P, Fe shares faces with 4 Ba, edges with 2 Fe, and corners with 4 Ba.", "The relaxed crystal is itself among the listed phases, one built by analogy with a form of BaNi₂P₄.", "The magnetic order is undecided, since the lowest states are too close to rank with confidence."]}, "run_times": {"relaxation_and_ground_state": ["The learned potential PET-OMat, first guess at the structure, which DFT may not use (7 atoms): 11 s on 4 vCPUs (AMD EPYC).", "r²SCAN single point, 13 runs: from 8 s (7 atoms, 256 k-points, light settings) to 33 s (14 atoms, 128 k-points, spin-polarised, light settings) on 4 vCPUs (Intel Xeon), summing to 3.5 min.", "r²SCAN single point, 8 runs (spin-polarised): from 7 s (14 atoms, 360 k-points) to 27 s (28 atoms, 64 k-points, light settings) on 16 vCPUs, summing to 1.9 min.", "r²SCAN relaxation, 6 runs (spin-polarised): from 11 s (14 atoms, 144 k-points, 7 steps) to 22 s (14 atoms, 192 k-points, 6 steps) on 16 vCPUs, summing to 1.8 min.", "r²SCAN relaxation (7 atoms, 7×7×7 k-mesh, 6 steps): 12 s on 4 vCPUs (Intel Xeon).", "r²SCAN single point with band energies (14 atoms, 360 k-points, bands at 108 k-points, spin-polarised): 27 s on 16 vCPUs (Intel Xeon).", "Together these used 82 vCPU-minutes."]}}